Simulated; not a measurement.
{"formula": "LaGaTe2", "space_group": "P2_1/m", "property": "point defect", "of": {"defect": "I on Te's site", "site": ["Te", "2e", 0.7043, 0.25, 0.4207]}, "method": {"name": "r²SCAN+rVV10 supercell at one k-point, searched from several starting structures in PBEsol, corrected for its size, and set against HSE06's band edges", "program": "VASP 6.6.1, with our DFT code for the band edges and the permittivity, and pydefect 0.10.1 for the correction"}, "notes": ["Charges from +1 to −1 were calculated, in a supercell of 48 atoms whose images lie 11.0 Å apart. There, at one mean-value k-point, away from Γ, VASP relaxed eleven defect structures with PBEsol, and then, with r²SCAN+rVV10, the best at each charge that the defect held. A relaxation stops, often at its first step in the second functional, once it is predicted to gain under 4 meV more in the first or 8 meV in the second, and that gain is counted. One that runs out of steps may have up to 50 meV left. The size correction (after Kumagai and Oba) uses a static permittivity of 20 to 39 by axis. Of two sites it is on the one that is lowest at a charge of +1, by 0.20 eV in PBEsol. Its other charges were started only there, and on another site its levels may differ.", "Only the nearest neighbours are listed, so longer bonds may be left out.", "The remaining notes are on the crystal's structure and ground state.", "The gap in r²SCAN+rVV10 is typically 20 to 30% too narrow, by our tests."], "caution": "Some of these results are doubtful; see the notes after them.", "structure": {"cell": {"a": 6.293, "b": 4.503, "c": 8.839, "beta": 110.32}, "sites": [["La", "2e", 0.1359, 0.25, 0.2919], ["Ga", "2e", 0.2663, 0.25, 0.8125], ["Te", "2e", 0.7043, 0.25, 0.4207], ["Te", "2e", 0.7241, 0.25, 0.9306]], "relaxed_in": "r²SCAN+rVV10", "starting_structure": "a calculated one from the Alexandria database"}, "values": {"host_band_gap_eV": 1.52, "stable_charges": [1, 0], "transition_levels": [{"charges": "+1/0", "above_valence_band_eV": 1.52, "below_conduction_band_eV": 0.0, "kind": "shallow donor"}], "formation_energy_with_fermi_level_at_valence_band_top_eV": {"+1": -0.28, "0": 1.23}, "formation_energy_with_fermi_level_in_mid_gap_eV": 0.48, "growth_for_these_energies": {"favours_the_defect": "most", "chemical_potentials_from_elements_at_0_K_eV": {"I": -1.21, "Te": -0.83}, "in_equilibrium_with": ["the phases into which the crystal would decompose, in its place", "elemental Ga", "solid GaTe from the Materials Project", "solid La₂Te₃ (structure by analogy)", "solid LaI₃ from the Materials Project"]}}, "ground_state": {"method": "r²SCAN+rVV10", "program": "our DFT code", "energy_above_hull_meV_per_atom": 23, "magnetic_order": "none"}, "notes_on_the_results": {"notes": ["Aligned by the mean electrostatic potential, HSE06's valence-band top lies 0.10 eV below r²SCAN+rVV10's, and its conduction-band bottom 0.15 eV above r²SCAN+rVV10's, whose gap is 1.27 eV with the supercell's settings. These values leave out spin–orbit coupling, which narrows the ground state's gap by 0.06 eV. Unless it is said below, a deep level stays put while those edges move, so its depth changes by that edge's shift.", "The level (+1/0) is shallow: no deeper state of its electron was found by a search that began in PBEsol, and a hydrogen-like model with a calculated band mass of 0.32 free-electron masses binds it by under 0.01 eV.", "At a charge of +1, it has 4 La at 3.30 to 3.42 Å, 3 Ga at 3.30 to 3.95 Å and 1 Te at 4.03 Å, where Te had 3 Ga at 3.10 to 4.00 Å, 4 La at 3.28 to 3.36 Å and 1 Te at 4.02 Å.", "These energies put the crystal 23 meV per atom above its competing phases of other formulas, which is within the functional's error, so it is taken as level with them, which narrows the chemical potentials' range or fixes them.", "Much of the conduction-band bottom lies on La, whose 4f levels r²SCAN+rVV10 misplaces, so the defect's levels are less sure than usual. At a charge of −1 the extra electrons spread widely from each of the search's usual starting structures that settled in PBEsol, whose conduction band lies too low. So four distorted starting structures were relaxed again at a k-point where that band lies 0.23 eV higher. None gave a settled structure with those electrons localised in the gap. A DX centre isn't ruled out.", "I₂ is taken as no richer than at 1000 K and 1 bar, and all else is at 0 K. With the Fermi level less than 0.28 eV above the valence-band top its energy is below zero, so it would form until it had pushed the Fermi level back."], "on_the_method": {"known_error": "Twenty donors' levels were 0.15 eV from measured ones on average, but the seven deeper than 0.1 eV were 0.4 off and the worst 1.4; formation energies were 0.5 eV off for Schottky and Frenkel pairs, nearly all in halides, and a like calculation of neutral oxygen vacancies was 0.8 eV off."}}, "run_times": {"this_property": ["Our DFT code, r²SCAN single point, 2 runs (8 atoms): 6 s (36 k-points) and 18 s (160 k-points) on 4 vCPUs (Intel Xeon).", "Our DFT code, r²SCAN single point with band energies, 4 runs (8 atoms, 36 k-points): from 8 s (bands at 20 k-points) to 18 s (bands at 110 k-points) on 4 vCPUs, summing to 52 s.", "Our DFT code, r²SCAN single point with band energies (8 atoms, 36 k-points, bands at 46 k-points): 5 s on 16 vCPUs (AMD EPYC).", "Our DFT code, HSE06 single point with band energies (8 atoms, 72 k-points, bands at 6 k-points): 4.0 min on 16 vCPUs (Intel Xeon).", "Our DFT code, r²SCAN single point with band energies (8 atoms, 96 k-points, bands at 4 k-points): 7 s on 4 vCPUs (AMD EPYC 9R45).", "Our DFT code, r²SCAN DFPT Γ-point phonons, permittivity and Born charges with their ground state (8 atoms, 96 k-points, 288-point k-mesh for the density and further k-points of its own for the field's response): 99 s on 16 vCPUs (AMD EPYC).", "pydefect, finite-size charge corrections, 10 runs: 2 to 4 s each on 4 vCPUs, summing to 26 s.", "Its runs, timed or not, include those on the perfect crystal, and any on an element, but not those behind its hull of competing phases."]}}